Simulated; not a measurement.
{"formula": "CaIrO3", "space_group": "Cmcm", "property": "relaxed structure and ground state", "method": {"name": "r²SCAN0", "program": "dft", "in_general": "The crystal is relaxed with density functional theory in a plane-wave PAW code, using r²SCAN0, a hybrid of r²SCAN with a quarter of exact exchange, with spin. DFT starts from a learned potential's guess (PET-MAD or PET-OMat) where that lies near the starting structure, and from the starting structure too where the guess goes far. A few collinear magnetic orders are tried wherever a moment survives, and the relaxation keeps the starting symmetry unless such an order lowers it. All this is at 0 K, for perfectly ordered crystals, without zero-point energy, spin–orbit coupling, a Hubbard U or long-range dispersion forces. Here r²SCAN relaxes each crystal first and searches its magnetic orders. r²SCAN0 then relaxes it again on a coarser k-mesh, and its energy is corrected to the usual mesh by the change that r²SCAN shows between the two. In HSE06, where we tested it, that leaves an error of about 2 meV per atom in an insulator, and up to 20 in a metal. Where both functionals give a crystal no moments and a gap of over 0.15 eV, and r²SCAN shows that the coarser mesh displaces its structure, that is corrected in the same way."}, "caution": "Some of these results are doubtful; see the notes after them.", "structure": {"cell": {"a": 3.145, "b": 9.804, "c": 7.207}, "sites": [["Ca", "4c", 0, 0.2482, 0.25], ["Ir", "4a", 0, 0, 0], ["O", "4c", 0, 0.922, 0.25], ["O", "8f", 0, 0.3752, 0.5493]], "relaxed_in": "r²SCAN0", "starting_structure": "a measured one from the Crystallography Open Database", "before_relaxation": {"space_group": "Cmcm", "cell": {"a": 3.136, "b": 9.884, "c": 7.299}, "sites": [["Ca", "4c", 0, 0.2504, 0.25], ["Ir", "4a", 0, 0, 0], ["O", "4c", 0, 0.925, 0.25], ["O", "8f", 0, 0.3728, 0.5504]]}}, "values": {"volume_Å3_per_atom": 11.11, "density_g_per_cm3": 8.38, "formation_energy_eV_per_atom": -1.919, "band_gap_eV": 2.48, "least_direct_gap_eV": 2.64, "magnetic_order": "antiferromagnetic", "net_spin_moment_μB_per_formula_unit": 0.0, "largest_atomic_spin_moment_μB": 0.51}, "measured": ["Measured at 293 K: a = 3.136 Å, b = 9.884 Å and c = 7.299 Å (Martin et al., American Mineralogist, 2007; COD 9010357). The relaxed volume is 1.8% smaller. In the measured cell, the relaxed fractional coordinates put every atom within 0.03 Å of its measured place."], "notes_on_the_results": {"notes": ["Relaxed CaIrO₃: space group Cmcm, 10 atoms in the primitive cell, 11.11 Å³ per atom, 8.38 g/cm³", "Neighbours: Ca has 8 O (2 at 2.32, 4 at 2.46 and 2 at 2.49 Å) [1 more O at 3.20 Å]. Ir has 6 O (2 at 1.96 and 4 at 2.02 Å) [IrO₆ octahedron, angles 78 to 102°]. O1 has 2 Ir at 1.96 Å (134° apart) and 2 Ca at 2.32 Å. O2 has 2 Ir at 2.02 Å (102° apart) and 3 Ca (2 at 2.46 and 1 at 2.49 Å). The shortest Ca–Ir distance is 3.03 Å, Ca–Ca 3.14 Å and Ir–Ir 3.14 Å.", "Formation energy: −1.919 eV per atom, from fcc Ca (space group Fm-3m), fcc Ir (space group Fm-3m) and O₂ molecules.", "Magnetism: antiferromagnetic, with no net moment. Spins are opposed in all of the Ir–Ir pairs at 3.14 Å and in all at 3.60 Å. The spins form alternating (112) layers, 2.3 Å apart. The moments within atomic spheres, whose radii are about 0.4 of each atom's shortest bond and so grow with it, are Ir ±0.51 μB. r²SCAN's lowest order has no gap, so the orders were also searched in r²SCAN with a U, and its best with opposed spins was then relaxed in r²SCAN0, as were parallel spins. In r²SCAN0 it lies 69 meV per Ir below them. On r²SCAN0's own k-mesh, which can miss the band edges, the parallel state's gap is 0.82 eV, against this one's 2.52. In r²SCAN itself, the best order with opposed spins lies 2.2 meV per Ir below parallel spins.", "r²SCAN0 began from r²SCAN's result, and ran on a coarser k-mesh. r²SCAN makes this crystal a metal, unlike r²SCAN0, so it can't correct the energy for that mesh, which may leave it off by a few meV per atom.", "r²SCAN had relaxed the crystal to 11.30 Å³ per atom.", "The first relaxation, in r²SCAN, ended with no gap, so r²SCAN0 was also started from the starting structure. That start ended within 4 meV per atom of the first, which is too near to rank them on these k-meshes. The first one's result is given.", "Band gap (r²SCAN0): 2.48 eV, indirect. The least direct gap is 2.64 eV. That is in the zone of the magnetic cell, which is twice as large as the crystal's primitive cell and folds its bands. On this structure r²SCAN has no gap."]}, "run_times": {"this_calculation": ["r²SCAN single point, 34 runs: from 5 s (10 atoms, 162 k-points, light settings) to 6.2 min (20 atoms, 432 k-points, spin-polarised) on 4 vCPUs, summing to 20 min.", "r²SCAN single point, 21 runs (spin-polarised): from 8 s (20 atoms, 96 k-points, light settings) to 76 s (20 atoms, 432 k-points) on 16 vCPUs, summing to 8.5 min.", "r²SCAN relaxation, 4 runs (spin-polarised): from 28 s (10 atoms, 400 k-points, 6 steps) to 83 s (20 atoms, 192 k-points, 5 steps) on 4 vCPUs, summing to 3.3 min.", "r²SCAN relaxation (20 atoms, 180 k-points, spin-polarised, 11 steps): 40 s on 16 vCPUs (AMD EPYC).", "r²SCAN relaxation (20 atoms, 432 k-points, spin-polarised, 4 steps): 4 s on one H100 GPU.", "r²SCAN+U single point, 34 runs: from 6 s (10 atoms, 162 k-points, light settings) to 32 s (20 atoms, 80 k-points, spin-polarised, light settings) on 4 vCPUs, summing to 6.2 min.", "r²SCAN+U single point, 10 runs (spin-polarised): from 6 s (20 atoms, 72 k-points, light settings) to 20 s (20 atoms, 96 k-points, light settings) on 16 vCPUs (AMD EPYC), summing to 1.9 min.", "r²SCAN+U search for the lowest filling of the orbitals, 4 runs (spin-polarised, light settings): from 9 s (20 atoms, 12 k-points) to 55 s (10 atoms, 24 k-points) on 4 vCPUs (AMD EPYC), summing to 2.0 min.", "r²SCAN+U single point (20 atoms, 80 k-points, spin-polarised, light settings): 14 s on 4 vCPUs (AMD EPYC).", "r²SCAN0 single point, 4 runs (20 atoms, 96 k-points, spin-polarised): 89 s to 3.0 min each on 32 vCPUs, summing to 9.5 min.", "r²SCAN0 single point, 3 runs (spin-polarised): from 42 s to 68 s (both of those: 10 atoms, 192 k-points) on 16 vCPUs (AMD EPYC), summing to 2.8 min.", "PBEsol+U single point, 5 runs (20 atoms, 15 k-points, spin-polarised): 7 to 39 s each on 4 vCPUs (AMD EPYC), summing to 82 s.", "PBEsol+U search for the lowest filling of the orbitals, 6 runs (spin-polarised, light settings): from 15 s (10 atoms, 24 k-points) to 3.1 min (20 atoms, 15 k-points) on 4 vCPUs (AMD EPYC), summing to 7.3 min.", "PBEsol+U single point, 19 runs (spin-polarised): from 3 s (10 atoms, 24 k-points) to 30 s (20 atoms, 15 k-points) on 4 vCPUs, summing to 3.1 min.", "r²SCAN0 single point, 4 runs (20 atoms, 96 k-points, spin-polarised): 4.9 to 11 min each on 32 vCPUs, summing to 29 min.", "r²SCAN0 single point, 2 runs (10 atoms, 192 k-points, spin-polarised): 3.8 to 4.2 min each on 16 vCPUs (Intel Xeon).", "r²SCAN0 relaxation, 3 runs (20 atoms, 96 k-points, spin-polarised, 6 steps): 2.8 to 4.7 min each on 32 vCPUs, summing to 11 min.", "r²SCAN0 relaxation, 2 runs (10 atoms, 192 k-points, spin-polarised): 4.5 min (5 steps) and 6.7 min (6 steps) on 16 vCPUs.", "r²SCAN0 relaxation (20 atoms, 96 k-points, spin-polarised, 7 steps): 22 min on 32 vCPUs (AMD EPYC).", "r²SCAN single point with band energies (20 atoms, 400 k-points, bands at 309 k-points, spin-polarised): 53 s on 16 vCPUs (AMD EPYC).", "r²SCAN0 single point with band energies (20 atoms, 72 k-points, bands at 7 k-points, spin-polarised): 4.3 min on 16 vCPUs (AMD EPYC).", "Together these used 51 vCPU-hours and 4 s of an H100."]}}